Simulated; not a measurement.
{"formula": "NiNb2O6", "space_group": "P1", "property": "surface energy and band edges", "of": {"face": "(0 1 1)", "terminations": ["O (out of 3 O), with 3 O at 0.48 Å and Nb at 1.19 Å beneath it as cut", "2 O (out of 3 O), with 2 Ni at 0.95 Å beneath it as cut"]}, "method": {"name": "r²SCAN+U (U = 2.4 eV on Ni) on a slab", "program": "dft"}, "notes": ["The cut shares one plane's atoms unevenly between the two sides, and a face that ends in a whole plane can have very different values.", "The cut breaks 9.2 Ni–O (2.02 to 2.07 Å) and 6.9 Nb–O (1.91 to 2.21 Å) bonds per nm², for the two new faces together.", "The slab's two sides differ, so its energy and stress are their means, and any pair of numbers is in the order of the terminations.", "With a U, the d or f electrons at a face may have several states, and no other was sought.", "The slab is bare and stoichiometric. A learned potential (PET-OMat) chose its cut.", "The remaining notes are on the crystal's structure and ground state.", "In our tests on oxides of divalent Mn or Ni, the gap in r²SCAN with a U was mostly too narrow, by up to 1.8 eV.", "r²SCAN+U can choose the wrong magnetic order, or give one to a crystal that really has none."], "caution": "Some of these results are doubtful; see the notes after them.", "values": {"mean_surface_energy_J_per_m2": null, "ionisation_energy_eV": null, "electron_affinity_eV": null}, "structure": {"cell": {"a": 5.612, "b": 5.613, "c": 7.392, "alpha": 71.95, "beta": 72, "gamma": 71.85}, "sites": [["Ni", "1a", 0, 0, 0], ["Ni", "1a", 0.3181, 0.3188, 0.676], ["Nb", "1a", 0.0201, 0.9939, 0.5262], ["Nb", "1a", 0.3257, 0.3003, 0.1546], ["Nb", "1a", 0.6588, 0.66, 0.8121], ["Nb", "1a", 0.674, 0.636, 0.3203], ["O", "1a", 0.0222, 0.6189, 0.1776], ["O", "1a", 0.0942, 0.093, 0.2145], ["O", "1a", 0.2306, 0.2302, 0.4594], ["O", "1a", 0.3103, 0.7051, 0.5], ["O", "1a", 0.3651, 0.9463, 0.8361], ["O", "1a", 0.423, 0.4236, 0.8777], ["O", "1a", 0.558, 0.5536, 0.1354], ["O", "1a", 0.6204, 0.0175, 0.1785], ["O", "1a", 0.7058, 0.307, 0.5003], ["O", "1a", 0.7749, 0.7731, 0.5305], ["O", "1a", 0.8895, 0.8877, 0.7988], ["O", "1a", 0.9451, 0.3656, 0.836]], "relaxed_in": "r²SCAN+U (U = 2.4 eV on Ni)", "starting_structure": "a calculated one from the Alexandria database", "slab": {"atoms": 90, "thickness_A": 23.5, "surface_cell": {"a": 5.61, "b": 7.77, "gamma": 94.0}}}, "ground_state": {"method": "r²SCAN+U", "program": "dft", "energy_above_hull_meV_per_atom": 62, "magnetic_order": "ferrimagnetic"}, "notes_on_the_results": {"notes": ["As cut, the slab has an electric field inside, from a polar cut or from charge that passes between its sides, and it wasn't relaxed. Another termination of this face needn't have one. Such a field tilts a slab's levels, and makes its energy depend on its thickness. So its figures are unreliable, and none is given as a value.", "The remaining notes are on the crystal's structure and ground state.", "The crystal lies 62 meV per atom above another structure of this formula, a measured one (COD 2002316) in space group Pbcn.", "Its opposed Ni moments are equal, as in an antiferromagnet, and it counts as ferrimagnetic only because no symmetry relates their sites."], "on_the_method": {"known_error": "None applies, since it gives no value."}}, "run_times": {"this_property": ["The learned potential PET-OMat, first guess at the structure, which DFT may not use (18 atoms): 17 s on 4 vCPUs (AMD EPYC).", "The learned potential PET-OMat, screening and relaxations of candidate slabs, 4 runs: from 63 s (at most 96 atoms, 1 face) to 8.6 min (at most 96 atoms, 15 faces) on 16 vCPUs, summing to 15 min.", "r²SCAN+U single point, 13 runs (spin-polarised): from 10 s (18 atoms, 72 k-points) to 34 min (90 atoms, 63 k-points, cell with vacuum) on 16 vCPUs, summing to 1.8 h.", "r²SCAN+U single point (108 atoms, 54 k-points, spin-polarised, cell with vacuum): 23 min on 32 vCPUs (Intel Xeon).", "r²SCAN+U single point with band energies (18 atoms, 48 k-points, bands at 1 k-point, spin-polarised): 19 s on 16 vCPUs (Intel Xeon).", "HSE06 single point with band energies (18 atoms, 48 k-points, bands at 4 k-points, spin-polarised): 2.3 min on 16 vCPUs (Intel Xeon).", "Together these used 45 vCPU-hours.", "These runs were for 4 cuts of its faces together."]}}